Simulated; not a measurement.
{"formula": "MgZn3O4", "space_group": "Cm", "property": "point defect", "of": {"defect": "Mg on Zn's site", "site": ["Zn", "2a", 0.2474, 0, 0.9094]}, "method": {"name": "HSE06 supercell at one k-point, with the atoms held where r²SCAN left them after a search in PBEsol, and corrected for its size", "program": "VASP 6.6.1, with our DFT code for the band gap and the permittivities, and pydefect 0.10.1 for the correction", "known_error": "This sort of defect wasn't checked systematically, but donors' levels deeper than 0.1 eV were 0.3 eV from measured ones on average, and anion vacancies' 0.5 eV."}, "notes": ["VASP then ran HSE06 on one of the defect's structures and on the perfect cell, with the atoms held. Those are the states that were stable in r²SCAN or might become so, and the hybrid hasn't tested any other charge. The valence-band top is the perfect cell's highest level, moved by r²SCAN's step from its k-point to the true top, and the gap of 3.1 eV is HSE06's by our DFT code.", "An electron that might trap itself beside it wasn't sought. Only the nearest neighbours are listed, so longer bonds may be left out.", "The remaining notes are on the crystal's structure and ground state.", "The gap of an oxide of Zn, Cd, In or tetravalent Sn in r²SCAN is often half the real one."], "caution": "Some of these results are doubtful; see the notes after them.", "structure": {"cell": {"a": 11.784, "b": 3.25, "c": 5.609, "beta": 118.43}, "sites": [["Mg", "2a", 0, 0, 0], ["Zn", "2a", 0.2474, 0, 0.9094], ["Zn", "2a", 0.4985, 0, 0.495], ["Zn", "2a", 0.7481, 0, 0.4147], ["O", "2a", 0.0565, 0, 0.7219], ["O", "2a", 0.3064, 0, 0.3042], ["O", "2a", 0.5571, 0, 0.2204], ["O", "2a", 0.8096, 0, 0.8084]], "relaxed_in": "r²SCAN", "starting_structure": "a calculated one from the Materials Project"}, "values": {"host_band_gap_eV": 3.08, "stable_charges": [0], "transition_levels": []}, "ground_state": {"method": "r²SCAN", "program": "our DFT code", "energy_above_hull_meV_per_atom": 25, "magnetic_order": "none"}, "notes_on_the_results": {"notes": ["Charges from +2 to −2 were calculated, in a supercell of 72 atoms whose images lie 9.8 Å apart. There, at one mean-value k-point, away from Γ, VASP relaxed 17 defect structures with PBEsol, and then, with r²SCAN, the best at each charge that the defect held. A relaxation stops, often at its first step in the second functional, once it is predicted to gain under 4 meV more in the first or 8 meV in the second, and that gain is counted. One that runs out of steps may have up to 50 meV left. The size correction (after Kumagai and Oba) uses a static permittivity of 7.6 to 8.6 by axis. Of three sites it is on the one that is lowest at a charge of 0, by 0.00 and 0.01 eV in PBEsol. Its other charges were started only there, and on another site its levels may differ.", "The defect is neutral at every Fermi level, with no level found in the gap. No positive state was found to be stable in the gap. No negative state was found to be stable in the gap.", "Counting from the valence-band top, the study from r²SCAN's energies, in the same gap, has no level in the gap.", "At a charge of 0, it has 4 O at 1.97 Å, where Zn had 4 O at 1.98 Å.", "HSE06 often makes so wide a gap too narrow, by a few tenths of an eV or, in the widest, by over 2 eV, so levels may lie further from one edge or both than is given, and one just inside the true gap may be missed."]}, "run_times": {"this_property": ["Our DFT code, r²SCAN single point (8 atoms, 96 k-points): 5 s on 4 vCPUs (AMD EPYC 9R45).", "Our DFT code, HSE06 single point with band energies (8 atoms, 108 k-points, bands at 1 k-point): 26 s on 16 vCPUs (AMD EPYC).", "Our DFT code, r²SCAN single point with band energies (8 atoms, 225 k-points, bands at 4 k-points): 7 s on 4 vCPUs (Intel Xeon 6975P-C).", "Our DFT code, r²SCAN DFPT Γ-point phonons, permittivity and Born charges with their ground state (8 atoms, 160 k-points, further k-points of its own for the field's response): 1.8 min on 4 vCPUs (AMD EPYC 9R45).", "pydefect, finite-size charge corrections, 15 runs: 2 to 4 s each on 4 vCPUs (AMD EPYC), summing to 37 s.", "Its runs, timed or not, include those on the perfect crystal, and the semilocal search for the defect's structures."]}}